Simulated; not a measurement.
{"material": "amorphous SiO₂/largely crystalline HfO₂ with an oxide layer of 50% Al and 50% Ge", "family": "dipole layers between amorphous silica and largely crystalline hafnia", "design": {"dopant": "Ge", "codopant": "Al", "share": 50}, "added_cations_1e14_per_cm2": {"Al": 3.63, "Ge": 3.63}, "method": "Learned potentials made this structure. NEP89 quenched the two films, and PET-MAD relaxed them, and then, with every mass set to 25 u, melted the middle of the stack at 5000 K, held it at 3200 K for 4.5 ps, cooled it to 1400 K in 9 ps and then to 100 K, and relaxed it. r²SCAN at 500 eV (PAW, Γ point, dipole correction) then relaxed it for up to 12 steps, towards 0.12 eV/Å. Atoms tagged 0 stayed where the potentials put them, and those tagged 2 moved as one body. The undoped stacks' and crystalline oxides' values were calculated beforehand in the DFT code, with the same PAW files. A threshold shift is the vacuum step of a blank, which is the same stack with a layer of HfO₂, less this stack's.", "check_against_measurements": "This method missed its check: for six elements, differences between mean shifts were 0.32 V off, where 0.25 was allowed and predicting no change gives 0.44. That supports a large change's direction, and not its size. The other quantities are unchecked. Measured with Al alone, in other stacks: +40 mV for each 10¹⁴/cm² (Suarez-Segovia et al., IEEE Electron Device Letters), and +0.12 V for 0.56 nm of its oxide (Zheng et al., IEEE Transactions on Electron Devices, 2022). No measured shift was compared for Ge.", "limits": "There is no silicon channel, gate metal or fixed charge, and the layer was put at the interface by hand. The potentials have no explicit long-range electrostatics. PET-MAD's energies favour large dipoles more than r²SCAN's do, so it probably exaggerates differences between layers. The slab's free faces can set its gap. The melt's height is fixed by an assumed volume for each oxide, which the added thickness mostly repeats.", "note": "This is one small glass. Its step scatters from glass to glass by 0.6 to 1.2 V, depending on the layer, so only the mean of many is a prediction. A state's shares are as the DFT code divides it among the atoms, and another division would give other shares.", "zero_of_the_shifts": "The blank only adds HfO₂ to HfO₂, which should shift nothing, yet its vacuum step lies 0.26 ± 0.05 V from that of the stack with no layer, for an unknown cause. So the zero of these shifts is unsure by about that much, and those from the blank were mostly more negative than the measured ones.", "threshold_shift_of_all_cells_V": {"mean": 0.237, "standard_error": 0.084, "cells": 124, "mean_from_the_stack_with_no_layer": 0.502}, "r2SCAN": {"vacuum_step_hafnia_less_silica_eV": -1.308, "slab_gap_eV": 3.901, "highest_filled_state_shares": {"O": 0.95, "Si": 0.0, "Hf": 0.05, "Al": 0.0, "Ge": 0.0}, "lowest_empty_state_shares": {"O": 0.42, "Si": 0.0, "Hf": 0.53, "Al": 0.01, "Ge": 0.04}, "threshold_shift_V": -0.482, "largest_force_left_eV_per_angstrom": 0.075, "dopants": {"Al": {"effective_coordination_number": 3.89, "oxygen_bond_angstrom": 1.763, "share_of_its_oxygens_on_Si": 0.17, "share_of_its_oxygens_on_Hf": 0.58}, "Ge": {"effective_coordination_number": 4.13, "oxygen_bond_angstrom": 1.768, "share_of_its_oxygens_on_Si": 0.24, "share_of_its_oxygens_on_Hf": 0.71}}, "Si_O_Si_bridges": 43, "oxygens_on_one_Si": 10, "O_O_bonds": 0}, "structure_from_the_learned_potentials": {"cell_angstrom": [10.5, 10.5, 29.0], "elements": "O O Si O Si O Si O O O O Si O Si O O Si O O O O O O Si O O O O Si O O O Si Si Si O O Si O O Si O Si O O Si Si O O Si O Si Si O Si Si O O O O O O O O O O O Si O O Si Si Hf O O Hf O Hf Hf O O O O O O Hf O Hf O O O O O Hf Hf O Hf Hf O O Hf Hf O O Hf Hf Hf O O Hf O Hf O O O O O O Hf Hf O O O Hf O Hf O O O O O O O O O O O O Hf O O O Hf Hf O O Al Al O O O Ge Ge Ge O O O O Ge Al O O O O O Al", "tags": "1110001100010010101011111100111101111010010011000101000010111001101101012222221122122222112122221221112112112121112222121212112111211111211211211111111111111111111111", "positions_angstrom": [[7.33, 2.911, 10.404], [3.246, 5.54, 9.984], [2.292, 6.544, 10.799], [10.055, 2.446, 9.043], [4.059, 4.326, 6.093], [10.076, 6.903, 7.885], [3.218, 7.931, 15.279], [9.92, 5.098, 13.886], [9.13, 8.247, 6.006], [6.52, 6.773, 7.848], [8.006, 0.011, 5.938], [4.301, 8.689, 10.631], [5.602, 4.932, 6.027], [1.937, 6.441, 5.785], [1.26, 7.328, 9.819], [5.473, 0.71, 6.676], [6.439, 5.496, 12.019], [7.048, 4.171, 8.08], [7.026, 6.993, 12.307], [9.766, 10.467, 7.791], [9.022, 0.384, 10.253], [5.489, 7.957, 9.869], [3.466, 9.498, 9.476], [3.022, 0.54, 9.382], [4.854, 3.527, 9.499], [9.592, 7.107, 11.885], [3.003, 5.303, 5.247], [2.064, 6.485, 7.41], [9.004, 0.308, 11.859], [9.527, 4.171, 11.313], [2.049, 3.368, 9.387], [4.998, 5.215, 12.612], [3.913, 1.186, 6.52], [8.201, 7.875, 11.579], [6.413, 3.948, 9.554], [4.896, 9.743, 11.735], [2.084, 9.003, 14.91], [9.46, 9.825, 6.301], [6.506, 5.331, 10.406], [7.665, 1.368, 8.133], [1.809, 9.397, 6.042], [8.029, 7.912, 9.952], [6.841, 5.403, 7.024], [6.835, 9.361, 8.052], [8.229, 9.406, 12.197], [0.957, 2.32, 9.91], [6.793, 7.977, 8.907], [0.389, 10.054, 5.517], [3.007, 0.001, 5.81], [4.081, 0.629, 11.941], [3.948, 2.685, 5.801], [3.418, 4.197, 9.13], [1.074, 7.456, 8.246], [0.328, 6.162, 5.48], [9.141, 1.09, 8.807], [9.542, 6.713, 6.358], [2.539, 0.186, 12.247], [3.537, 4.511, 7.574], [3.953, 1.322, 10.477], [4.597, 1.628, 13.089], [1.437, 5.72, 11.914], [3.166, 1.264, 7.965], [1.465, 8.93, 7.605], [0.984, 2.39, 11.56], [3.299, 7.666, 11.361], [2.218, 7.992, 5.28], [8.466, 1.776, 12.393], [8.215, 3.256, 11.732], [8.254, 5.712, 6.245], [1.448, 0.778, 9.688], [6.946, 0.243, 7.182], [1.267, 1.136, 12.559], [9.768, 8.864, 23.316], [2.764, 2.367, 21.747], [8.013, 4.771, 23.742], [8.016, 0.957, 22.227], [9.762, 2.369, 21.744], [4.515, 0.957, 22.23], [3.586, 4.686, 16.734], [8.183, 6.197, 20.047], [2.764, 7.615, 21.73], [1.016, 10.009, 23.748], [9.032, 7.291, 17.876], [8.019, 10.013, 23.748], [9.766, 5.088, 21.928], [6.266, 8.866, 23.32], [6.264, 10.342, 21.938], [1.017, 6.202, 22.21], [10.203, 5.38, 16.604], [5.86, 9.055, 18.62], [4.512, 10.012, 23.753], [4.595, 6.662, 20.063], [9.771, 7.615, 21.728], [2.766, 3.62, 23.328], [6.265, 3.624, 23.323], [8.013, 2.327, 23.699], [2.859, 3.028, 19.004], [9.764, 3.621, 23.326], [9.767, 10.342, 21.932], [10.216, 4.092, 19.068], [4.36, 10.121, 17.626], [1.482, 0.18, 15.588], [4.517, 2.325, 23.704], [3.766, 7.297, 13.947], [6.437, 7.366, 19.582], [1.016, 0.956, 22.226], [8.705, 5.148, 18.318], [0.904, 6.432, 20.202], [1.015, 7.566, 23.686], [9.998, 7.856, 19.647], [1.016, 4.765, 23.744], [3.684, 2.328, 14.68], [7.721, 4.591, 16.303], [6.552, 6.169, 17.978], [6.266, 5.088, 21.922], [8.018, 7.573, 23.681], [6.261, 2.368, 21.743], [2.767, 5.085, 21.93], [2.664, 7.119, 19.499], [8.016, 6.206, 22.208], [0.995, 1.491, 19.852], [4.517, 4.769, 23.744], [8.123, 8.803, 19.804], [2.765, 8.864, 23.318], [7.779, 3.388, 18.69], [7.521, 10.337, 18.735], [1.011, 2.322, 23.701], [4.657, 3.528, 18.366], [0.729, 9.363, 20.018], [10.049, 0.499, 15.18], [6.268, 7.618, 21.729], [7.856, 6.897, 15.386], [3.343, 1.025, 18.97], [3.506, 0.76, 15.97], [2.806, 5.323, 18.516], [1.094, 7.612, 18.11], [4.519, 7.572, 23.681], [5.97, 0.957, 17.879], [6.433, 2.822, 17.259], [2.765, 10.34, 21.934], [2.35, 3.109, 17.144], [5.005, 3.186, 15.902], [4.516, 6.204, 22.209], [9.572, 2.319, 19.573], [7.538, 1.896, 15.827], [3.132, 9.093, 18.954], [8.767, 8.098, 16.316], [6.588, 6.019, 16.257], [1.716, 1.681, 14.069], [9.149, 1.043, 17.948], [7.378, 4.296, 12.68], [8.752, 0.772, 16.212], [1.803, 10.439, 19.14], [0.733, 6.85, 16.602], [5.028, 5.769, 15.629], [4.243, 8.577, 16.353], [8.012, 1.098, 20.167], [3.117, 4.311, 14.64], [10.222, 5.516, 12.244], [4.158, 5.631, 14.019], [1.268, 10.49, 17.483], [10.327, 7.928, 15.585], [2.422, 6.588, 16.049], [8.035, 9.656, 16.676], [10.484, 0.166, 12.516], [8.989, 5.403, 15.261]]}, "structure_after_r2SCAN": {"cell_angstrom": [10.5, 10.5, 29.0], "elements": "O O Si O Si O Si O O O O Si O Si O O Si O O O O O O Si O O O O Si O O O Si Si Si O O Si O O Si O Si O O Si Si O O Si O Si Si O Si Si O O O O O O O O O O O Si O O Si Si Hf O O Hf O Hf Hf O O O O O O Hf O Hf O O O O O Hf Hf O Hf Hf O O Hf Hf O O Hf Hf Hf O O Hf O Hf O O O O O O Hf Hf O O O Hf O Hf O O O O O O O O O O O O Hf O O O Hf Hf O O Al Al O O O Ge Ge Ge O O O O Ge Al O O O O O Al", "tags": "1110001100010010101011111100111101111010010011000101000010111001101101012222221122122222112122221221112112112121112222121212112111211111211211211111111111111111111111", "positions_angstrom": [[7.348, 2.97, 10.4], [3.197, 5.502, 10.031], [2.26, 6.54, 10.833], [10.055, 2.446, 9.043], [4.059, 4.326, 6.093], [10.076, 6.903, 7.885], [2.934, 8.07, 15.365], [9.738, 5.338, 14.008], [9.13, 8.247, 6.006], [6.52, 6.773, 7.848], [8.006, 0.011, 5.938], [4.29, 8.701, 10.656], [5.602, 4.932, 6.027], [1.937, 6.441, 5.785], [1.26, 7.319, 9.82], [5.473, 0.71, 6.676], [6.352, 5.528, 12.063], [7.048, 4.171, 8.08], [7.021, 6.997, 12.312], [9.766, 10.467, 7.791], [9.029, 0.409, 10.266], [5.501, 8.0, 9.894], [3.471, 9.512, 9.492], [3.017, 0.55, 9.393], [4.844, 3.508, 9.486], [9.587, 7.195, 11.899], [3.003, 5.303, 5.247], [2.064, 6.485, 7.41], [8.931, 0.336, 11.87], [9.483, 4.226, 11.471], [2.046, 3.344, 9.382], [4.933, 5.369, 12.75], [3.913, 1.186, 6.52], [8.17, 7.901, 11.576], [6.392, 3.973, 9.558], [4.819, 9.762, 11.79], [1.83, 9.157, 14.946], [9.46, 9.825, 6.301], [6.388, 5.34, 10.446], [7.665, 1.368, 8.133], [1.809, 9.397, 6.042], [8.029, 7.89, 9.945], [6.841, 5.403, 7.024], [6.835, 9.361, 8.052], [8.135, 9.439, 12.164], [0.949, 2.302, 9.902], [6.793, 7.977, 8.907], [0.389, 10.054, 5.517], [3.007, 0.001, 5.81], [3.984, 0.639, 12.002], [3.948, 2.685, 5.801], [3.406, 4.189, 9.134], [1.074, 7.456, 8.246], [0.328, 6.162, 5.48], [9.141, 1.09, 8.807], [9.542, 6.713, 6.358], [2.44, 0.195, 12.28], [3.537, 4.511, 7.574], [3.893, 1.336, 10.532], [4.445, 1.648, 13.176], [1.382, 5.772, 11.981], [3.166, 1.264, 7.965], [1.465, 8.93, 7.605], [0.916, 2.368, 11.546], [3.299, 7.651, 11.37], [2.218, 7.992, 5.28], [8.381, 1.799, 12.401], [8.156, 3.297, 11.778], [8.254, 5.712, 6.245], [1.438, 0.764, 9.674], [6.946, 0.243, 7.182], [1.171, 1.144, 12.587], [9.419, 9.052, 23.466], [2.416, 2.554, 21.898], [7.664, 4.958, 23.893], [7.668, 1.144, 22.378], [9.414, 2.557, 21.895], [4.166, 1.144, 22.381], [3.26, 4.809, 16.817], [7.862, 6.368, 20.185], [2.416, 7.802, 21.881], [0.667, 10.196, 23.898], [8.725, 7.478, 18.028], [7.67, 10.201, 23.899], [9.418, 5.275, 22.079], [5.918, 9.053, 23.47], [5.916, 10.529, 22.089], [0.669, 6.39, 22.361], [9.934, 5.614, 16.726], [5.53, 9.209, 18.748], [4.164, 10.2, 23.904], [4.263, 6.83, 20.208], [9.422, 7.803, 21.879], [2.418, 3.808, 23.479], [5.917, 3.811, 23.474], [7.665, 2.515, 23.85], [2.442, 3.211, 19.1], [9.416, 3.809, 23.477], [9.419, 10.529, 22.083], [9.925, 4.253, 19.181], [4.016, 10.274, 17.772], [1.21, 0.319, 15.671], [4.169, 2.513, 23.855], [3.543, 7.408, 14.069], [6.106, 7.524, 19.714], [0.668, 1.143, 22.377], [8.42, 5.329, 18.447], [0.57, 6.625, 20.352], [0.667, 7.754, 23.837], [9.667, 8.056, 19.804], [0.668, 4.952, 23.895], [3.499, 2.423, 14.724], [7.485, 4.768, 16.434], [6.252, 6.333, 18.101], [5.917, 5.276, 22.073], [7.67, 7.76, 23.832], [5.913, 2.555, 21.894], [2.419, 5.273, 22.081], [2.337, 7.27, 19.632], [7.668, 6.393, 22.359], [0.67, 1.706, 19.944], [4.169, 4.957, 23.895], [7.777, 8.974, 19.956], [2.417, 9.051, 23.469], [7.47, 3.58, 18.85], [7.19, 10.501, 18.874], [0.663, 2.51, 23.852], [4.278, 3.691, 18.483], [0.364, 9.589, 20.14], [9.79, 0.828, 15.333], [5.919, 7.806, 21.88], [7.603, 7.066, 15.517], [3.008, 1.218, 19.097], [3.213, 0.918, 16.071], [2.471, 5.484, 18.608], [0.804, 7.797, 18.258], [4.171, 7.759, 23.832], [5.616, 1.125, 18.066], [6.079, 2.978, 17.466], [2.417, 10.527, 22.085], [1.993, 3.273, 17.227], [4.717, 3.291, 16.038], [4.168, 6.392, 22.36], [9.218, 2.506, 19.724], [7.221, 2.059, 16.062], [2.814, 9.266, 19.138], [8.468, 8.285, 16.468], [6.33, 6.169, 16.381], [1.564, 1.74, 14.085], [8.872, 1.196, 18.128], [7.243, 4.286, 12.706], [8.484, 0.969, 16.385], [1.482, 10.626, 19.265], [0.454, 7.081, 16.73], [4.77, 5.876, 15.765], [3.9, 8.722, 16.497], [7.663, 1.27, 20.308], [2.926, 4.413, 14.676], [10.16, 5.61, 12.354], [3.991, 5.752, 14.11], [1.041, 10.607, 17.573], [10.059, 8.238, 15.784], [2.11, 6.747, 16.128], [7.755, 9.85, 16.826], [10.379, 0.184, 12.597], [8.749, 5.577, 15.372]]}, "run_times": ["melt and quench of 2 cells with the learned potential PET-MAD, 64 runs (166 atoms): 2,075 to 5,449 s each on 4 vCPUs (AMD EPYC, Intel Xeon).", "r²SCAN relaxation, 128 runs (166 atoms): 101 to 726 s each on 16 vCPUs (AMD EPYC, Intel Xeon).", "HSE06 single point, 4 runs (166 atoms): 355 to 490 s each on 16 vCPUs (AMD EPYC)."]}